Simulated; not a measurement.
{"formula": "PbZrO3", "space_group": "Pbam", "property": "a dopant's or impurity's charge states, levels and formation energy", "of": {"defect": "Be on Zr's site"}, "series": ["Guests on Zr's site in PbZrO3 (Pbam)", "Be on Zr's site in different crystals"], "results": {"r²SCAN": {"method": {"name": "r²SCAN supercell at one k-point, searched from several starting structures in PBEsol, corrected for its size, and set against HSE06's band edges, with the energies of the states that are stable or nearly so from a larger supercell of 160 atoms", "program": "VASP 6.6.1 for the supercells and the alignment of the band edges, and our DFT code for the host's permittivities, gap in HSE06 and competing phases, with our own scripts for the search, the relaxations and the size correction", "known_error": "As it's run here, against 16 measured levels of s and p elements on a site (12 in Si or Ge), this method was 0.09 eV off on average, or 7% of the gap (34% at worst), where guessing mid-gap is 31% off. That passed our mark. It gave no value for 2 more. The tests of the method as it's run here weren't blind: the calculation, and our rules for which values count, were refined after results on those cases had been seen, though nothing was fitted to them. Formation energies were checked only for 8 interstitial 3d metals in Si, and were 0.43 eV (16%) from measured ones on average, and mostly too low.", "formation_energies": "They are VASP's, all lowered by 0.03 eV, which is our DFT code's difference from it on single points at a charge of −2, each with its own elements. That is because VASP's PAW files here are lighter."}, "values": {"host_band_gap_in_HSE06_eV": 3.85, "stable_charges": [0, -2], "further_charges_may_be_stable": true, "transition_levels": [{"charges": "0/-2", "above_valence_band_eV": 0.68, "below_conduction_band_eV": 3.17}], "formation_energy_with_fermi_level_at_valence_band_top_eV": {"0": 3.31, "-2": 4.67}, "formation_energy_with_fermi_level_in_mid_gap_eV": 0.82, "growth_for_these_energies": {"favours_the_defect": "most", "chemical_potentials_from_elements_at_0_K_eV": {"Be": -4.85, "Zr": -9.04}, "in_equilibrium_with": ["the phases into which the crystal would decompose, in its place", "O₂ gas at 1000 K and 1 bar", "solid BeO from the Materials Project", "solid ZrO₂ from the Materials Project"]}}, "bader_charges": {"method": "Bader's partition of r²SCAN's density in our DFT code, on VASP's structures and spins, in units of e. They are usually much smaller than formal charges.", "by_the_cell's_charge": {"0": {"guest": 1.76, "atom_that_it_replaces": 2.67, "nearest_neighbours": [{"element": "O", "count": 3, "mean_charge": -1.47}]}, "−2": {"guest": 1.76, "atom_that_it_replaces": 2.67, "nearest_neighbours": [{"element": "O", "count": 3, "mean_charge": -1.49}]}}}, "second_code": {"method": "Our DFT code repeated the stable states in r²SCAN as single points on VASP's structures and spins, with its own PAW files and its own energies of the elements. It then searched each for a lower electronic state, with the spin free and the atoms held. The structures, the band edges, any change in a larger supercell and any hydrogen-like estimate are taken from the first calculation, so those aren't checked.", "levels_above_valence_band": {"(0/−2)": {"VASP_eV": 0.68, "dft_eV": 0.69, "difference_as_percent_of_the_gap": 0.1}}, "formation_energy_from_the_elements_in_mid_gap": {"VASP_eV": 5.04, "dft_eV": 5.01, "difference_as_percent": -0.7}, "search_by_charge": {"0": "It found no state more than 0.05 eV lower.", "−2": "It found no state more than 0.05 eV lower."}}}, "HSE06": {"method": {"name": "HSE06 supercell at one k-point, with the atoms relaxed from where r²SCAN left them after a search in PBEsol, and corrected for its size, with r²SCAN's changes of energy in a larger supercell of 160 atoms", "program": "Our DFT code, after the semilocal runs in VASP 6.6.1, with our own scripts for the search, the relaxations and the size correction", "known_error": "As it's run here, against 18 measured levels of s and p elements on a site (13 in Si or Ge), this method was 0.08 eV off on average, or 9% of the gap (36% at worst), and mostly too high, where guessing mid-gap is 32% off. That passed our mark. The tests of the method as it's run here weren't blind: the calculation, and our rules for which values count, were refined after results on those cases had been seen, though nothing was fitted to them."}, "values": {"host_band_gap_eV": 3.93, "stable_charges": [0, -2], "further_charges_may_be_stable": true, "transition_levels": [{"charges": "0/-2", "above_valence_band_eV": 0.6, "below_conduction_band_eV": 3.32}]}}, "DD-RSH-CAM": {"method": {"name": "DD-RSH-CAM supercell at one k-point, with the atoms relaxed from where r²SCAN left them after a search in PBEsol, and corrected for its size, with r²SCAN's changes of energy in a larger supercell of 160 atoms", "program": "Our DFT code, after the semilocal runs in VASP 6.6.1, with our own scripts for the search, the relaxations and the size correction", "known_error": "As it's run here, against 16 measured levels of s and p elements on a site (13 in Si or Ge), this method was 0.10 eV off on average, or 10% of the gap (42% at worst), and mostly too high, where guessing mid-gap is 31% off. That passed our mark. It gave no value for 2 more. The tests of the method as it's run here weren't blind: the calculation, and our rules for which values count, were refined after results on those cases had been seen, though nothing was fitted to them."}, "values": {"stable_charges": null, "transition_levels": null}}}, "formation_energy_from_the_elements_in_mid_gap": {"about": "The guest comes from its element at 0 K, and any atom that it replaces returns to its own, so no compound limits their chemical potentials. The Fermi level is in the middle of HSE06's gap, and each method has its own lowest charge there. The elements have r²SCAN's structures and magnetic orders in each method, but for weak moments and moves worth under 0.05 eV, and any change that r²SCAN found in a larger supercell is added in each. Unless it's noted otherwise, the r²SCAN and rev-vdW-DF2 values are VASP's, shifted by our DFT code's difference from it on single points in r²SCAN. The HSE06 value comes from the same code and supercells as its levels, with no dispersion forces. The rev-vdW-DF2 value comes from single points in VASP on r²SCAN's structures and spins, at each charge within 0.5 eV of the lowest in r²SCAN. HSE06's and rev-vdW-DF2's formation energies haven't been checked against measurements. HSE06's value rests on elemental Zr, and a hybrid is poorly suited to a metal with partly filled d bands.", "r²SCAN": {"program": "VASP, shifted towards our DFT code", "charge": -2, "energy_eV": 5.01}, "HSE06": {"program": "our DFT code", "charge": -2, "energy_eV": 4.84, "by_charge_with_fermi_level_at_valence_band_top_eV": {"0": 7.57, "−2": 8.77}}, "rev-vdW-DF2": {"program": "VASP, shifted towards our DFT code", "charge": -2, "energy_eV": 4.65}, "agreement": {"on_the_sign": "they agree", "spread_eV": 0.36, "spread_as_percent_of_the_mean_size": 7}}, "explaining_quantities": {"about": "These are for the first supercell, and the charges that came out stable, except those whose energy is only an estimate. Each functional relaxes from the last one's structure, and stops once it's predicted to gain under 8 meV more (16 in r²SCAN, after its first step), so distances may be a few hundredths of an Å off its own minimum, or still the last one's. One k-point can split bonds that should be equal, by as much as 6% for a soft centre in a narrow gap, and so a splitting of that size doesn't show a real distortion. A guest's move off its site may be false too. Orbitals are Kohn–Sham ones at the supercell's one k-point, which misses the band edges, and count from that functional's own valence-band top with no correction for the cell's charge, so they aren't transition levels. The nearest atoms needn't all be bonded.", "host_band_edges_on_r²SCAN's_structure_with_the_mean_potentials_aligned": {"r²SCAN": {"valence_band_top_eV": 0.0, "conduction_band_bottom_eV": 3.27}, "HSE06": {"valence_band_top_eV": -0.44, "conduction_band_bottom_eV": 3.41}}, "host_static_permittivity_in_r²SCAN_principal_values": [45.6, 101.4, 156.6], "r²SCAN": {"moments_and_shares": "within VASP's atomic spheres", "nearest_atoms_of_the_replaced_atom_Å": {"O": [2.05, 2.06, 2.1, 2.11, 2.16, 2.21]}, "by_charge": {"0": {"nearest_atoms_Å": {"O": [1.59, 1.6, 2.99], "Pb": [2.87, 3.03]}, "guest_off_its_site_Å": 1.04, "largest_move_of_a_host_atom_Å": 0.83, "the_cell's_moment_μB": 0, "highest_filled_orbital": {"eV": -0.12, "percent_on_the_guest": 0}, "lowest_empty_orbital": {"eV": 1.5, "percent_on_the_guest": 0}}, "-2": {"nearest_atoms_Å": {"O": [1.59, 1.59, 1.59, 2.85, 2.98], "Pb": [2.96]}, "guest_off_its_site_Å": 1.01, "largest_move_of_a_host_atom_Å": 0.72, "the_cell's_moment_μB": 0, "highest_filled_orbital": {"eV": -0.18, "percent_on_the_guest": 0}, "lowest_empty_orbital": {"eV": 3.81, "percent_on_the_guest": 0}}}}, "HSE06": {"moments_and_shares": "Hirshfeld's and Voronoi's, in our DFT code", "nearest_atoms_of_the_replaced_atom_Å": {"O": [2.03, 2.05, 2.09, 2.11, 2.16, 2.22]}, "by_charge": {"0": {"nearest_atoms_Å": {"O": [1.59, 1.61, 3.04], "Pb": [2.85, 3.0]}, "guest_off_its_site_Å": 1.08, "largest_move_of_a_host_atom_Å": 0.81, "the_cell's_moment_μB": 0, "highest_filled_orbital": {"eV": -0.18, "percent_on_the_guest": 0}, "lowest_empty_orbital": {"eV": 2.44, "percent_on_the_guest": 0}}, "-2": {"nearest_atoms_Å": {"O": [1.58, 1.58, 1.59, 2.9, 3.03], "Pb": [2.94]}, "guest_off_its_site_Å": 1.04, "largest_move_of_a_host_atom_Å": 0.75, "the_cell's_moment_μB": 0, "highest_filled_orbital": {"eV": -0.25, "percent_on_the_guest": 0}, "lowest_empty_orbital": {"eV": 4.43, "percent_on_the_guest": 1}}}}, "DD-RSH-CAM": {"moments_and_shares": "Hirshfeld's and Voronoi's, in our DFT code", "nearest_atoms_of_the_replaced_atom_Å": {"O": [2.01, 2.05, 2.09, 2.1, 2.13, 2.25]}, "by_charge": {"0": {"is_settled": false, "nearest_atoms_Å": {"O": [1.54, 1.58, 1.6, 3.08], "Pb": [2.84, 2.93]}, "guest_off_its_site_Å": 1.1, "largest_move_of_a_host_atom_Å": 0.74, "the_cell's_moment_μB": 0, "highest_filled_orbital": {"eV": -0.24, "percent_on_the_guest": 0}, "lowest_empty_orbital": {"eV": 3.09, "percent_on_the_guest": 0}}, "-1": {"is_settled": false, "nearest_atoms_Å": {"O": [1.54, 1.55, 1.58, 3.03], "Pb": [2.95, 2.97]}, "guest_off_its_site_Å": 1.08, "largest_move_of_a_host_atom_Å": 0.69, "the_cell's_moment_μB": 1, "moment_on_the_guest_μB": 0.0, "highest_filled_orbital": {"eV": -0.19, "percent_on_the_guest": 0}, "lowest_empty_orbital": {"eV": 2.13, "percent_on_the_guest": 0}}, "-2": {"is_settled": false, "nearest_atoms_Å": {"O": [1.57, 1.58, 3.02, 3.07], "Pb": [3.0]}, "guest_off_its_site_Å": 1.05, "largest_move_of_a_host_atom_Å": 0.99, "the_cell's_moment_μB": 0, "highest_filled_orbital": {"eV": -0.36, "percent_on_the_guest": 0}, "lowest_empty_orbital": {"eV": 4.91, "percent_on_the_guest": 1}}}}}, "structure": {"host": {"relaxed_in": "r²SCAN", "relaxed_by": "our DFT code", "cell": {"a": 5.916, "b": 11.826, "c": 8.22}, "sites": [["Pb", "4g", 0.2027, 0.1301, 0], ["Pb", "4h", 0.1936, 0.1242, 0.5], ["Zr", "8i", 0.2397, 0.3762, 0.2504], ["O", "4e", 0, 0, 0.2963], ["O", "4f", 0, 0.5, 0.2687], ["O", "4g", 0.1987, 0.9032, 0], ["O", "4h", 0.2235, 0.8446, 0.5], ["O", "8i", 0.0328, 0.2382, 0.2205]], "starting_structure": "a measured one from the Crystallography Open Database"}, "defect_in_r²SCAN": {"supercell_vectors_Å": [[-5.916, 0.0, 8.22], [5.916, 0.0, 8.22], [0.0, 11.826, 0.0]], "the_16_nearest_atoms_from_the_guest_by_charge_Å": {"0": [["O", -0.61, 1.32, 0.57], ["O", -0.68, -1.42, 0.24], ["O", 0.93, 0.1, -1.3], ["Pb", -2.45, -0.2, -1.49], ["O", 2.45, -1.63, 0.52], ["Pb", 0.62, -2.69, -1.25], ["O", 0.75, -0.67, 2.87], ["O", 2.69, 1.15, 1.0], ["Pb", 1.06, 2.88, -1.35], ["Pb", 3.29, -0.12, -1.12], ["Pb", -2.26, -0.03, 2.65], ["Zr", -2.02, 2.78, 0.61], ["Zr", 0.78, -0.09, -3.47], ["O", -0.56, -1.65, -3.13], ["Pb", 2.77, -0.41, 2.38], ["Zr", -2.15, -3.03, 0.66]], "-2": [["O", -0.51, -1.37, -0.61], ["O", -0.62, 1.4, -0.41], ["O", 0.78, -0.16, 1.38], ["O", 2.28, 1.67, -0.34], ["Pb", -2.49, 0.01, 1.6], ["O", 1.14, 0.15, -2.75], ["O", 2.63, -1.39, -0.83], ["Pb", 0.49, -2.84, 1.43], ["Pb", 0.75, -2.27, -2.34], ["Pb", 3.18, -0.03, 1.05], ["Pb", 1.17, 2.9, 1.41], ["Pb", 1.04, 2.5, -2.17], ["Pb", -2.4, -0.05, -2.62], ["O", -1.95, -2.6, 1.48], ["Zr", 0.79, 0.08, 3.49], ["Zr", -2.05, 2.9, -0.55]]}}}, "notes": {"on all the methods": ["The perfect crystal gains by a distortion that a defect or a carrier set off in another calculation, so it is probably unstable at 0 K. These numbers count from the undistorted form, and a state whose cell has taken up that distortion comes out too low.", "Charges from 0 to −2 were calculated, in a supercell of 80 atoms whose images lie 10.1 Å apart. There, at one mean-value k-point, away from Γ, VASP relaxed 81 defect structures with PBEsol, and then, with r²SCAN, the best at each charge that the defect held. A relaxation stops, often at its first step in the second functional, once it is predicted to gain under 4 meV more in the first or 8 meV in the second (16 after its first step), and that gain is counted. One that runs out of steps may have up to 50 meV left. The size correction (after Kumagai and Oba) uses a static permittivity of 46 to 157 by axis. Of the structures in PBEsol, 36 began from random distortions, at charges of 0, −1 and −2. Where PBEsol left other forms near the best there, the lowest few were relaxed in r²SCAN too. Last, at 0, 16 in PBEsol began with two of the host's O atoms joined. That stage, with its finds carried to nearby charges, lowered the first supercell's own state by 0.07 eV at 0.", "Every value leaves out spin–orbit coupling, which in r²SCAN narrows the host's gap by 0.29 eV (9%).", "The host was relaxed with its symmetry kept. On a coarser k-mesh that both codes took, VASP's gap with the supercell's PAW files differs from our DFT code's in HSE06 by +0.016 eV (+0.4%), and in DD-RSH-CAM by +0.048 eV (+1.1%). The conduction-band bottom is set by our DFT code's gap, so depths below it from VASP's cells would change by as much against VASP's own.", "DD-RSH-CAM's share of exact exchange comes from the electronic permittivity in r²SCAN, and wasn't made self-consistent. Fitted to the screening in the random-phase approximation on r²SCAN's bands, its inverse range is 1.36 Å⁻¹.", "The search can still miss a lower structure. In 91 settled defects of a random sample, twelve further random starting structures at each charge that they held lowered the least energy at some Fermi level by over 0.1 eV in 11, in r²SCAN's first supercell. The median of those falls was 0.4 eV (17% of the gap), and the largest 1.9 eV. Counting unstable charges too, 27 of 424 states fell by over 0.1 eV. This record's values include no such further random structures.", "At a charge of 0, the stage with random starts replaced the search's earlier state, for a gain of under 0.5 eV. That earlier state didn't go on to any larger supercell or hybrid, where it could be the lower. ", "To scale any error here, 0.1 eV is 2.6% of this crystal's gap in HSE06. The tests and other runs of ours that the methods' notes cite mostly used earlier builds of the programs."], "on r²SCAN": ["Aligned by the mean electrostatic potential, HSE06's valence-band top lies 0.45 eV below r²SCAN's, and its conduction-band bottom 0.14 eV above r²SCAN's, whose gap is 3.27 eV with the supercell's settings. Unless it is said below, a deep level stays put while those edges move, so its depth changes by that edge's shift.", "With r²SCAN, VASP also relaxed the states that are stable or nearly so in a larger supercell, of 160 atoms whose images lie 14.4 Å apart, and corrected them likewise. That changed their energies by −0.02 eV at 0, −0.05 eV at −1, −0.10 eV at −1 with the hole trapped and −0.11 eV at −2. The results include those changes, while the structures and the relaxation that follows a capture are the first cell's. Any other charge takes the change of the nearest one that was repeated without a trapped carrier. Counting from the valence-band top, the first cell alone gave (0/−2) at 0.73 eV. A still larger cell might move the formation energy by up to as much again, either way.", "The level (0/−2) takes more than one electron at once (negative U), and there the charge −1 lies 0.21 eV higher with its hole self-trapped (and its self-interaction taken out).", "At a charge of −2, it has 3 O at 1.59 Å, where Zr had 6 O at 2.04 to 2.21 Å (of which 3 O are now 2.85 to 3.09 Å away), and lies 1.0 Å off the site, and 2 Pb atoms have moved 0.7 Å towards the defect's site.", "These energies put the crystal 34 meV per atom above its competing phases of other formulas, so it is taken as level with them, which narrows the chemical potentials' range or fixes them.", "The following capture's numbers are only for information, and aren't settled, since one of its two states is never stable. At a charge of −1 the defect can capture an electron from the conduction-band bottom, which frees 3.38 eV. The atoms then move, by 5.1 amu^½ Å in mass-weighted distance, and give 0.88 eV to phonons, so the emission peaks at 2.51 eV. Of that relaxation, 0.29 eV is the correction for the cell's size, mostly for the ions' polarisation beyond it. The motion and its forces are only those within the cell. By the forces that set off that motion, the phonons' mean energy is 51 meV, and so the Huang–Rhys factor is 17. That makes the band 0.50 eV wide at half its height in the cold, and 0.57 eV at 300 K. The two states' parabolas cross 1.8 eV up, which is the classical barrier to capture without light. Any error in HSE06's gap passes into these energies. This capture is at the level (−1/−2), 0.47 eV above the valence-band top and 3.38 eV below the conduction-band bottom. That isn't among the levels above, since the state at a charge of −1 misses being stable by 0.21 eV where it comes nearest. In that state the hole traps itself. 30% of its orbital is on one Pb, with 45% in all on four O nearby. The Pb's 3 bonds to O, of 2.38 to 2.43 Å, shorten by 0.12 Å.", "At a charge of 0 at least one starting structure didn't settle, or moved atoms too far out for this cell, and is left out. No run was made at a positive charge, since the search stops where PBEsol shows no level of the defect's own for more holes, so such a state isn't ruled out.", "With the Fermi level at the valence-band top, the formation energy is 4.20 eV at a charge of −1. By these runs that charge is never stable.", "O₂ is taken as no richer than at 1000 K and 1 bar, and all else is at 0 K. With the Fermi level less than 1.52 eV below the conduction-band bottom its energy is below zero, so it would form until it had pushed the Fermi level back.", "In such a compound of Pb, HSE06's gap may be too wide as well as too narrow, and the levels' depths err with it. The edges' error also passes into the formation energies of charged states, and of those with a shallow or localised carrier.", "The chemical potentials rest on energies at 0 K in r²SCAN, by our DFT code, of the elements, the host and any competing phases, each relaxed within its symmetry and searched for lower magnetic states in small cells. Those phases were picked from lists of known and predicted crystals by earlier calculations and learned potentials' estimates, so one may have been missed. Unmeasured cells that seem to be only the host with a little of the guest weren't counted.", "Between the charges 0 and −2 this Be's Bader charge changes by only 0.01 e, so the carriers that make that difference probably lie mostly on the host's atoms.", "This Be has no valence electron left to give once the defect's charge is −2, so at 0 the further holes are on the host's atoms.", "Only the nearest neighbours are listed, so longer bonds may be left out."], "on HSE06": ["Our DFT code then relaxed the perfect cell and four of the defect's structures in HSE06, on the same lattice. The perfect cell's atoms moved by up to 0.05 Å, which gained 0.08 eV, and the defect's structures were given the same moves beforehand. The valence-band top and the gap of 3.92 eV are HSE06's by our DFT code for the crystal's own cell, whose atoms were relaxed likewise, but on a k-mesh and with its symmetry kept. That widened the gap by 0.07 eV.", "At each structure's end our DFT code searched for a lower electronic state, with the net spin free. The atoms were held in that search, so it can miss a state that is lower only once they have moved. For the states that count it found none more than 0.03 eV lower.", "With r²SCAN, VASP also relaxed the states that are stable or nearly so in a larger supercell, of 160 atoms whose images lie 14.4 Å apart, and corrected them likewise. That changed their energies by −0.02 eV at 0, −0.10 eV at −1 and −0.11 eV at −2. HSE06 wasn't run in that cell, and its energies at those charges are given the same changes. Any other charge takes the change of the nearest one that was repeated without a trapped carrier. Where its own hole is spread and not trapped, that state takes the change of the one without it.", "As the Fermi level rises through the gap, the defect's charge goes from 0 to −2. (0/−2) lies 0.60 eV above the valence-band top and 3.32 eV below the conduction-band bottom. It takes more than one electron at once (negative U), and there the charge −1 lies 0.22 eV higher. No positive state was found to be stable in the gap.", "Counting from the valence-band top, the study from r²SCAN's energies, in HSE06's gap of 3.85 eV on r²SCAN's structure, has (0/−2) at 0.68 eV.", "At a charge of −2, it has 3 O at 1.59 Å, where Zr had 6 O at 2.03 to 2.23 Å (of which 3 O are now 2.90 to 3.15 Å away), and lies 1.0 Å off the site, and 2 Pb atoms have moved 0.7 to 0.8 Å towards the defect's site.", "The defect's own relaxation in HSE06 gained 0.07 eV at 0, 0.13 eV at −1 and 0.05 eV at −2.", "The following capture's numbers are only for information, and aren't settled, since one of its two states isn't counted as stable. At a charge of 0 the defect can capture an electron from the conduction-band bottom, which frees 3.10 eV. Of that relaxation, 0.32 eV is the correction for the cell's size, mostly for the ions' polarisation beyond it. The motion and its forces are only those within the cell. By the forces that set off that motion, the phonons' mean energy is 50 meV, and so the Huang–Rhys factor is 35. That makes the band 0.70 eV wide at half its height in the cold, and 0.81 eV at 300 K. The two states' parabolas cross 0.26 eV up, which is the classical barrier to capture without light. Any error in HSE06's gap passes into these energies. This capture is at the level (0/−1), 0.82 eV above the valence-band top and 3.10 eV below the conduction-band bottom. That isn't among the levels above, since the state at a charge of −1 misses being stable by 0.22 eV where it comes nearest. In that state, with one unpaired electron and 71% of the atoms' spin on one Pb and two O, it has 3 O at 1.57 Å, where Zr had 6 O at 2.03 to 2.23 Å (of which 3 O are now 2.95 to 3.09 Å away), and lies 1.0 Å off the site, and 2 Pb atoms have moved 0.6 to 0.7 Å towards the defect's site.", "At a charge of 0 at least one starting structure didn't settle, or moved atoms too far out for this cell, and is left out. No run was made at a positive charge, since the search stops where PBEsol shows no level of the defect's own for more holes, so such a state isn't ruled out.", "In such a compound of Pb, HSE06's gap may be too wide as well as too narrow, and the levels' depths err with it.", "This Be has no valence electron left to give once the defect's charge is −2, so at 0 the further holes are on the host's atoms.", "Only the nearest neighbours are listed, so longer bonds may be left out."], "on DD-RSH-CAM": ["Our DFT code then relaxed the perfect cell and four of the defect's structures in DD-RSH-CAM, on the same lattice. The perfect cell's atoms moved by up to 0.17 Å, which gained 0.35 eV, and the defect's structures were given the same moves beforehand. The valence-band top and the gap of 4.42 eV are DD-RSH-CAM's by our DFT code for the crystal's own cell, whose atoms were relaxed likewise, but on a k-mesh and with its symmetry kept. That widened the gap by 0.08 eV. DD-RSH-CAM's share of exact exchange falls from 100% at short range to 18% at long range, which is the inverse of the crystal's electronic permittivity, and is half way between at 0.4 Å. Where a band edge is made of d levels whose shell isn't full, DD-RSH-CAM's gap can be far too wide: by 1 to 3 eV in the monoxides from MnO to NiO (Liu et al., 2020, J. Phys.: Condens. Matter 32, 015502). In our tests it is 0.7 eV too wide in TiO₂, whose shell is empty, and in LiCoO₂, whose cobalt has no moment, it is 6.5 eV where HSE06 gives 4.2.", "At each structure's end our DFT code searched for a lower electronic state, with the net spin free. The atoms were held in that search, so it can miss a state that is lower only once they have moved. For the states that count it found none more than 0.03 eV lower.", "With r²SCAN, VASP also relaxed the states that are stable or nearly so in a larger supercell, of 160 atoms whose images lie 14.4 Å apart, and corrected them likewise. That changed their energies by −0.02 eV at 0, −0.10 eV at −1 and −0.11 eV at −2. DD-RSH-CAM wasn't run in that cell, and its energies at those charges are given the same changes. Any other charge takes the change of the nearest one that was repeated without a trapped carrier. Where its own hole is spread and not trapped, that state takes the change of the one without it.", "Its levels in DD-RSH-CAM aren't settled, since the perfect crystal itself gains 0.31 eV in that hybrid, on r²SCAN's lattice, by the distortion that the defect sets off.", "Counting from the valence-band top, the study from r²SCAN's energies, in HSE06's gap of 3.9 eV, has (0/−2) at 0.68 eV. That puts (0/−2) 3.17 eV below HSE06's conduction-band bottom.", "These further numbers aren't settled. By DD-RSH-CAM's own states, at 0, −1 and −2, (0/−1) lies 0.52 eV above the valence-band top, and (−1/−2) lies 0.69 eV above the valence-band top."]}, "run_times": ["HSE06 single point, with a search for lower states, in our DFT code (80 atoms): 17 s on one H100.", "HSE06 relaxation, with a search for lower states, in our DFT code (80 atoms): 17 s on one H200.", "HSE06 band edges of the host in our DFT code (40 atoms): 43 s on 16 vCPUs (AMD EPYC).", "HSE06 relaxation of the host's own cell in our DFT code (40 atoms): 519 s on 8 vCPUs (Intel Xeon).", "HSE06 band edges of the host in our DFT code (40 atoms): 272 s on 8 vCPUs (Intel Xeon).", "HSE06 relaxation, with a search for lower states, in our DFT code, 5 runs (80 atoms): 608 to 4,742 s each on 8 vCPUs (AMD EPYC, Intel Xeon).", "DD-RSH-CAM single point, with a search for lower states, in our DFT code (80 atoms): 790 s on 8 vCPUs (AMD EPYC).", "DD-RSH-CAM relaxation, with a search for lower states, in our DFT code, 6 runs (80 atoms): 965 to 22,055 s each on 8 vCPUs (AMD EPYC, Intel Xeon).", "DD-RSH-CAM band edges of the host in our DFT code (40 atoms): 105 s on 16 vCPUs (AMD EPYC).", "DD-RSH-CAM relaxation of the host's own cell in our DFT code (40 atoms): 431 s on 8 vCPUs (AMD EPYC).", "DD-RSH-CAM band edges of the host in our DFT code (40 atoms): 444 s on 8 vCPUs (Intel Xeon).", "HSE06 single point, with a search for lower states, in our DFT code (80 atoms): 590 s on 8 vCPUs (AMD EPYC).", "HSE06 single point of a reference in our DFT code, 2 runs (2 atoms): 10 to 41 s each on 8 vCPUs (AMD EPYC).", "r²SCAN single point, with a search for lower states, in our DFT code, 3 runs (80 atoms): 74 to 89 s each on 8 vCPUs (AMD EPYC).", "r²SCAN single point of a reference in our DFT code, 2 runs (2 atoms): 3 to 8 s each on 8 vCPUs (AMD EPYC)."]}